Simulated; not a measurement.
{"formula": "C14H20N2O", "space_group": "P-1", "property": "refractive index and optical absorption", "method": {"name": "r²SCAN+rVV10 by independent particles, moved to HSE06's gap, without excitons, local fields, phonons or spin–orbit coupling", "program": "dft", "known_error": "In our tests on three crystals of molecules or rare-gas atoms the refractive index was 6 to 9% too high, partly because their relaxed cells are denser than the measured ones."}, "notes": ["The onsets rest on HSE06's gap, which is too narrow in such crystals, and leave out excitons, which lower a real edge and so take back much of that error, or reverse it. In our two tests, that gap lay 0.3 and 0.4 eV above the measured edge of absorption.", "Coordinates of k are in the reciprocal axes of the conventional cell.", "The remaining notes are on the crystal's structure and ground state.", "In a crystal of molecules, the gap in r²SCAN+rVV10 was typically 35 to 45% narrower than by G₀W₀ in our tests."], "caution": "Some of these results are doubtful; see the notes after them.", "structure": {"cell": {"a": 6.371, "b": 9.823, "c": 9.659, "alpha": 85.7, "beta": 71.44, "gamma": 80.37}, "sites": [["C", "2i", 0, 0.2009, 0.2666], ["C", "2i", 0.0143, 0.6828, 0.8472], ["C", "2i", 0.0538, 0.274, 0.3863], ["C", "2i", 0.0508, 0.4252, 0.3299], ["C", "2i", 0.092, 0.8605, 0.1684], ["C", "2i", 0.1349, 0.9475, 0.2785], ["C", "2i", 0.1543, 0.4074, 0.1644], ["C", "2i", 0.1952, 0.5167, 0.6554], ["C", "2i", 0.2375, 0.5879, 0.7807], ["C", "2i", 0.283, 0.2008, 0.3844], ["C", "2i", 0.3255, 0.7883, 0.0846], ["C", "2i", 0.3549, 0.8732, 0.3049], ["C", "2i", 0.4355, 0.7487, 0.2044], ["C", "2i", 0.4895, 0.0159, 0.7347], ["H", "2i", -0.0146, 0.7844, 0.2274], ["H", "2i", 0.0095, 0.2785, 0.0451], ["H", "2i", -0.0056, 0.9606, 0.3807], ["H", "2i", 0.0061, 0.9237, 0.099], ["H", "2i", 0.0614, 0.7327, 0.503], ["H", "2i", 0.1331, 0.485, 0.3818], ["H", "2i", 0.1567, 0.8419, 0.6938], ["H", "2i", 0.1424, 0.5057, 0.1042], ["H", "2i", 0.2196, 0.4043, 0.6675], ["H", "2i", 0.2717, 0.5118, 0.8622], ["H", "2i", 0.3082, 0.5414, 0.5483], ["H", "2i", 0.3278, 0.3561, 0.131], ["H", "2i", 0.3226, 0.7003, 0.023], ["H", "2i", 0.3303, 0.8427, 0.419], ["H", "2i", 0.3786, 0.6452, 0.7405], ["H", "2i", 0.3729, 0.029, 0.8455], ["H", "2i", 0.3777, 0.6559, 0.2643], ["H", "2i", 0.3818, 0.2731, 0.8379], ["H", "2i", 0.4177, 0.861, 0.0069], ["H", "2i", 0.3977, 0.0138, 0.6572], ["O", "2i", 0.3909, 0.221, 0.4639], ["N", "2i", 0.1866, 0.0858, 0.2145], ["N", "2i", 0.3576, 0.1113, 0.272]], "relaxed_in": "r²SCAN+rVV10", "starting_structure": "a measured one from the Crystallography Open Database"}, "values": {"refractive_index_at_long_wavelengths": 1.66, "electronic_permittivity": 2.76, "refractive_index_at_589_nm": 1.68, "refractive_index_at_589_nm_by_polarisation": {"at 51° from b": 1.63, "at 35° from a": 1.67, "at 36° from c": 1.72}, "birefringence_at_long_wavelengths": 0.081, "birefringence_at_589_nm": 0.09, "abbe_number": 56, "onset_of_direct_absorption_at_1_per_μm_eV": 5.33, "onset_above_band_gap_eV": 0.09, "onset_of_direct_absorption_at_10_per_μm_eV": 5.42, "direct_absorption_at_589_nm_per_μm": 0, "efficiency_of_an_ideal_solar_cell_0.5_μm_thick_by_direct_absorption_percent": 0.0}, "ground_state": {"method": "r²SCAN+rVV10", "program": "dft", "energy_above_hull_meV_per_atom": 148, "magnetic_order": "none"}, "notes_on_the_results": {"notes": ["Every transition is moved up by 1.12 eV, which makes the least direct gap 5.33 eV, as in HSE06. The band gap in HSE06 is 5.23 eV, and without phonons nothing is absorbed between the two.", "The transition across r²SCAN+rVV10's least direct gap, at the zone-boundary point k = (0.5, 0, 0.5), is weak: its Kane energy 2|p|²/m is 0.52 eV, as a mean over polarisations. No transition at that point up to 3.0 eV higher has a mean Kane energy of 1 eV. But absorption is strong just above that gap, so the transition across the least direct gap doesn't describe the edge.", "Some polarisation reaches 1 per μm at 5.33 eV, but from 5.77 to 6.18 eV none does, and only at 6.67 eV do they all. The first polarisation lies at 30° from c and the last at 42° from a, 83° apart. In between, the strongest absorption falls back to 0.00 per μm, at 5.86 eV.", "Up to 12 eV, the mean ε₂, smoothed by 0.1 eV, has peaks of 1.2 at 5.5 eV, 0.50 at 6.7 eV and 0.80 at 7.4 eV.", "A weaker band lies below the main absorption, and the onset at 1 per μm may be either's.", "The remaining notes are on the crystal's structure and ground state.", "Its volume ends 6% smaller than in the measured structure from which it began. The calculation leaves out thermal and zero-point expansion."]}, "run_times": {"this_property": ["HSE06 single point with band energies (74 atoms, 12 k-points, bands at 6 k-points): 19 s on 16 vCPUs (AMD EPYC).", "r²SCAN+rVV10 single point with independent-particle optics (74 atoms, 40 k-points, 246 bands, k·p interpolation between the k-points): 36 s on 16 vCPUs (AMD EPYC).", "r²SCAN+rVV10 single point with independent-particle optics (74 atoms, 40 k-points, 1 k-point for the optics, 103 empty bands): 48 s on 16 vCPUs (Intel Xeon).", "Together these used 27 vCPU-minutes."]}}